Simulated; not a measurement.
{"formula": "Hf2ZnIn", "space_group": "P4/mmm", "property": "electric field gradients and quadrupole couplings", "method": {"name": "r²SCAN", "program": "dft", "known_error": "In our tests on 74 crystals, 83 quadrupole couplings of various elements lay typically 10% from the measured ones, and within 25% four times in five, though small ones can be far off."}, "notes": ["The gradients are for atoms at rest. Vzz is the tensor's principal value of largest size. A coupling is the size of eQVzz/h, for the isotope's tabulated quadrupole moment Q (Stone, IAEA, INDC(NDS)-0833, 2021).", "Spin–orbit coupling is left out, which can move the gradients at and beside Hf and In. In our tests it moved some heavy elements' by next to nothing, and Bi's in Bi₂Se₃ by over half."], "caution": "Some of these results are doubtful; see the notes after them.", "structure": {"cell": {"a": 3.052, "c": 8.378}, "sites": [["Hf", "2g", 0, 0, 0.2266], ["Zn", "1c", 0.5, 0.5, 0], ["In", "1d", 0.5, 0.5, 0.5]], "relaxed_in": "r²SCAN", "starting_structure": "a calculated one from the Alexandria database"}, "values": {"sites": {"Hf": {"Vzz_1e21_V_per_m2": 9.24, "asymmetry": 0.0, "isotope": "177Hf", "quadrupole_coupling_size_MHz": 753, "highest_NQR_line_MHz": 161}, "Zn": {"Vzz_1e21_V_per_m2": -4.78, "asymmetry": 0.0, "isotope": "67Zn", "quadrupole_coupling_size_MHz": 14.1, "highest_NQR_line_MHz": 4.23}, "In": {"Vzz_1e21_V_per_m2": -13.1, "asymmetry": 0.0, "Vzz_axis": "along c", "isotope": "115In", "quadrupole_coupling_size_MHz": 245, "highest_NQR_line_MHz": 40.8}}}, "ground_state": {"method": "r²SCAN", "program": "dft", "energy_above_hull_meV_per_atom": 51, "magnetic_order": "none"}, "notes_on_the_results": {"notes": ["By Löwdin's projections, In's p orbital along the axis of Vzz holds 0.99 electrons, and the two across it 0.73 each on average. These counts move charge from anions to cations, so they compare only between sites with like neighbours, and to about 0.03 electron. In our tests such counts followed large changes of a gradient, but not always those of about 10%.", "At Hf and Zn, a coarser mesh of k-points may change the gradient by up to a quarter, or by 0.04 × 10²¹ V/m² where it is small."]}, "run_times": {"this_property": ["r²SCAN single point with electric field gradients (4 atoms, 12,996 k-points): 19 s on 16 vCPUs (AMD EPYC).", "r²SCAN single point with electric field gradients (4 atoms, 5,054 k-points): 27 s on 4 vCPUs (AMD EPYC).", "r²SCAN single point (4 atoms, 2,704 k-points): 32 s on 4 vCPUs (AMD EPYC).", "Together these used 9.0 vCPU-minutes."]}}